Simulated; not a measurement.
{"material": "amorphous Ge₄₂As₁₇Sb₁₀Te₃₁", "family": "selector and phase-change alloys", "design": {"base": "Ge", "second": "As", "second_percent": 17, "third": "Sb", "third_percent": 10, "fourth": "Te", "fourth_percent": 31}, "nominal_atomic_percent": {"As": 17.0, "Ge": 42.0, "Sb": 10.0, "Te": 31.0}, "method": "One cell of this glass, which learned potentials quenched from the melt and DFT then relaxed. One cell's values scatter about the glass's. The melts were cooled under a load, which was chosen to bring six trial glasses near their measured densities. So fast a quench leaves more disorder than a real glass has, and the composition may really crystallise or unmix. VASP then calculated the cells in r²SCAN+rVV10 at one k-point, without spin. A learned potential proposes how the ions follow a strain or a field, and directions in which it slides are pinned. That can leave one cell's modulus a fifth too high. The moduli are Voigt's averages, an upper bound. Neighbours are counted within 0.4 Å of the sum of their covalent radii but not across four-membered rings, and their means are over the atoms. The mean bond length averages each kind of bond's median. The formation energy is from the elements' crystals and molecules, with no correction. The electrons' responses are plain r²SCAN's. The spectrum is of independent electrons on a finer mesh, with the empty bands raised by HSE06's shift. Tauc's line is fitted where α is 100,000 to 400,000 per cm. The index is at 1550 nm, from that spectrum alone. The index leaves out the defects' absorption, below the Tauc gap or under 0.25 eV in r²SCAN. A nearly gapless cell's index can be a fifth from the others'.", "check_against_measurements": {"summary": "Against measurements on chalcogenide films and glasses, this method's mean error, and its root-mean-square error in a change, were: density 3% low and 4% (32 cases, and 1 with no value); Young's modulus 14% low and 20% (32 cases); index 7% high and 11% (18 cases); dielectric constant κ 4% high and 24% (8 cases, and 2 with no value); Tauc gap 22% low and 29% (27 cases). Over amorphous materials of all sorts, they were 1% high and 2% for 50 bond lengths, and 1% high and 13% for 53 coordination numbers. Between like materials the Tauc gap did no better than predicting no change. There were too few cases to judge dielectric constant κ. No formation energy or thermal conductivity was compared.", "properties": {"density": {"bar": "met", "least_change_taken_as_resolved": "10%"}, "Young's modulus": {"bar": "missed, with an error in a change of 20%, against a bar of 13% and 44% for predicting no change", "least_change_taken_as_resolved": "22%"}, "refractive index": {"bar": "missed, with an error in a change of 11%, against a bar of 3.5% and 22% for predicting no change", "least_change_taken_as_resolved": "13%"}, "mean bond length": {"bar": "missed, with an error in a change of 2.7% among films, against a bar of 2% and 22% for predicting no change", "least_change_taken_as_resolved": "4%"}, "mean coordination number": {"bar": "missed, with an error in a change of 13% (15% among films), against a bar of 10% and 69% for predicting no change", "least_change_taken_as_resolved": "17%"}}, "failed": {"Tauc gap, between like materials": "an error in a change of 29%, against a bar of 9% and 24% for predicting no change"}}, "atoms_in_the_cell": {"As": 16, "Ge": 41, "Sb": 10, "Te": 30}, "density_g_per_cm3": 5.365, "youngs_modulus_gpa": 34.395, "mean_coordination": 3.155, "mean_bond_length_angstrom": 2.614, "formation_energy_ev_per_atom": 0.096, "bulk_modulus_gpa": 23.626, "shear_modulus_gpa": 13.677, "failures": [], "structure_from_the_learned_potential": {"cubic_cell_side_angstrom": 14.174, "positions_angstrom": {"As": [[7.871, 9.567, 9.143], [10.171, 12.684, 10.575], [3.379, 2.08, 2.525], [10.368, 0.806, 5.73], [9.577, 11.468, 0.162], [2.347, 4.095, 1.609], [0.329, 7.717, 7.945], [10.956, 12.976, 12.887], [13.511, 5.506, 11.031], [8.987, 13.547, 2.613], [12.257, 1.974, 11.96], [9.102, 10.101, 7.026], [8.131, 8.319, 5.598], [1.288, 5.306, 12.475], [7.382, 12.068, 13.446], [11.282, 14.165, 1.851]], "Ge": [[13.022, 7.915, 11.57], [5.191, 3.695, 10.802], [10.781, 2.232, 0.954], [12.478, 4.104, 1.002], [10.04, 1.248, 12.936], [12.498, 8.296, 1.441], [1.862, 8.303, 9.771], [4.479, 8.027, 7.192], [2.232, 7.031, 6.45], [6.669, 11.646, 9.679], [13.075, 11.586, 13.026], [11.071, 5.086, 2.829], [8.67, 3.873, 9.433], [1.414, 10.989, 1.78], [6.822, 3.283, 7.612], [9.52, 9.448, 12.936], [11.78, 9.182, 9.798], [0.044, 10.097, 7.345], [5.405, 10.589, 1.722], [13.955, 2.186, 3.903], [5.271, 10.072, 13.406], [0.255, 2.829, 1.569], [12.156, 4.298, 12.737], [7.705, 7.456, 1.692], [7.844, 13.118, 11.283], [13.723, 12.985, 4.969], [5.414, 3.208, 3.26], [10.786, 3.103, 6.48], [9.728, 10.252, 10.619], [3.524, 9.694, 8.67], [8.017, 6.663, 7.442], [11.361, 7.827, 13.414], [0.014, 1.544, 13.573], [5.794, 9.225, 5.498], [4.306, 9.15, 3.422], [6.041, 12.996, 7.727], [1.643, 2.876, 12.258], [1.86, 13.124, 8.69], [9.269, 3.304, 2.55], [12.173, 0.465, 4.082], [8.749, 1.369, 3.985]], "Sb": [[1.065, 9.498, 12.002], [1.596, 9.133, 3.846], [3.27, 6.265, 10.889], [2.241, 2.206, 5.03], [4.984, 5.454, 4.621], [2.117, 5.047, 4.242], [5.7, 6.104, 8.49], [14.139, 4.099, 8.572], [7.149, 0.12, 0.694], [6.133, 1.001, 10.413]], "Te": [[12.678, 4.402, 4.947], [2.409, 11.183, 6.769], [1.201, 1.947, 9.854], [4.121, 2.452, 12.951], [7.058, 3.863, 1.327], [11.097, 2.732, 9.083], [14.114, 0.153, 7.165], [2.721, 4.868, 8.123], [12.836, 10.937, 1.608], [3.236, 8.094, 13.36], [4.885, 13.126, 1.956], [9.383, 6.382, 9.688], [9.925, 5.628, 13.105], [0.615, 7.179, 1.981], [6.321, 1.413, 4.905], [7.809, 10.01, 2.562], [8.564, 4.517, 5.877], [7.963, 0.643, 8.179], [6.332, 11.84, 5.436], [7.192, 8.131, 13.168], [0.927, 13.308, 13.177], [13.38, 11.248, 9.559], [7.74, 3.178, 11.821], [4.331, 11.129, 10.694], [10.77, 7.657, 3.301], [11.177, 8.394, 7.371], [12.627, 10.664, 5.358], [4.034, 0.457, 7.979], [4.968, 6.922, 2.173], [1.581, 13.153, 3.359]]}}, "structure_relaxed_by_dft": {"cubic_cell_side_angstrom": 14.186, "positions_angstrom": {"As": [[7.836, 9.611, 9.171], [10.174, 12.691, 10.564], [3.398, 1.997, 2.462], [10.401, 0.74, 5.721], [9.737, 11.348, 0.193], [2.372, 4.029, 1.517], [0.301, 7.765, 7.989], [10.999, 12.894, 12.867], [13.539, 5.444, 11.168], [9.09, 13.514, 2.547], [12.234, 1.892, 11.99], [9.017, 10.147, 6.986], [8.054, 8.296, 5.615], [1.336, 5.299, 12.548], [7.585, 12.017, 13.414], [11.387, 14.161, 1.822]], "Ge": [[12.954, 7.836, 11.469], [5.124, 3.98, 10.801], [10.796, 2.189, 0.919], [12.499, 4.061, 1.016], [9.986, 1.151, 12.939], [12.635, 8.263, 1.323], [1.778, 8.46, 9.827], [4.414, 7.998, 7.323], [2.232, 6.939, 6.505], [6.691, 11.739, 9.759], [13.202, 11.547, 12.955], [11.089, 5.041, 2.828], [8.547, 3.916, 9.448], [1.564, 10.947, 1.757], [6.731, 3.26, 7.631], [9.598, 9.411, 12.903], [11.769, 9.204, 9.711], [0.019, 10.14, 7.342], [5.637, 10.63, 1.797], [13.974, 2.158, 3.88], [5.518, 10.342, 13.478], [0.27, 2.782, 1.544], [12.061, 4.203, 12.779], [7.803, 7.453, 1.758], [7.873, 13.371, 11.284], [13.79, 12.985, 4.959], [5.396, 3.169, 3.248], [10.656, 3.076, 6.431], [9.731, 10.285, 10.596], [3.482, 9.783, 8.685], [7.945, 6.658, 7.5], [11.379, 7.733, 13.361], [0.013, 1.473, 13.583], [5.717, 9.181, 5.602], [4.362, 9.219, 3.446], [6.028, 13.032, 7.791], [1.621, 2.845, 12.246], [1.86, 13.116, 8.713], [9.275, 3.26, 2.529], [12.208, 0.441, 4.079], [8.771, 1.309, 3.958]], "Sb": [[0.913, 9.304, 12.195], [1.653, 9.157, 3.867], [3.269, 6.422, 10.976], [2.249, 2.181, 4.963], [4.896, 5.423, 4.609], [2.038, 5.027, 4.153], [5.801, 6.443, 8.949], [14.034, 4.258, 8.67], [7.291, 0.065, 0.625], [5.721, 1.267, 10.457]], "Te": [[12.663, 4.333, 4.987], [2.365, 11.255, 6.726], [0.967, 1.949, 9.861], [4.099, 2.28, 12.896], [7.053, 3.853, 1.335], [10.944, 2.704, 9.017], [14.064, 0.123, 7.192], [2.628, 4.846, 8.223], [12.993, 10.907, 1.558], [3.456, 8.24, 13.315], [5.062, 13.17, 1.996], [9.542, 6.342, 9.564], [9.868, 5.602, 13.142], [0.76, 7.204, 1.862], [6.331, 1.394, 4.891], [8.012, 9.986, 2.691], [8.477, 4.551, 5.84], [7.893, 0.716, 8.168], [6.178, 11.814, 5.511], [7.212, 8.199, 13.227], [1.045, 13.313, 13.169], [13.329, 11.329, 9.529], [7.63, 3.246, 11.851], [4.334, 11.125, 10.72], [10.903, 7.613, 3.217], [11.079, 8.439, 7.27], [12.668, 10.671, 5.266], [3.987, 0.475, 7.956], [4.993, 6.961, 2.186], [1.624, 13.185, 3.306]]}}, "run_times": ["melt and quench on a learned NEP in LAMMPS, and an anneal on PET-MAD-S 1.6, 6 runs (97 to 103 atoms): 799 to 1,281 s each on 4 vCPUs (AMD EPYC, Intel Xeon).", "r²SCAN+rVV10 relaxation in VASP, 6 runs (97 to 103 atoms): 566 to 1,681 s each on 16 vCPUs (AMD EPYC, Intel Xeon).", "r²SCAN response to a field in VASP, 3 runs (97 to 103 atoms): 1,900 to 2,237 s each on 16 vCPUs (AMD EPYC, Intel Xeon).", "r²SCAN+rVV10 force constants in VASP, 3 runs (97 to 103 atoms): 458 to 732 s each on 16 vCPUs (AMD EPYC, Intel Xeon).", "r²SCAN+rVV10 elastic constants in VASP, 6 runs (97 to 103 atoms): 709 to 1,023 s each on 16 vCPUs (AMD EPYC, Intel Xeon).", "HSE06 levels in VASP, 4 runs (97 to 103 atoms): 135 to 207 s each on 16 vCPUs (AMD EPYC, Intel Xeon).", "r²SCAN optical spectrum in VASP, 4 runs (97 to 103 atoms): 346 to 776 s each on 16 vCPUs (AMD EPYC, Intel Xeon).", "r²SCAN response to a field in VASP, with no result: 63 s on 16 vCPUs (AMD EPYC)."]}